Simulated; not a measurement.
{"formula": "HfNbC", "space_group": "Pmn2_1", "property": "electric field gradients and quadrupole couplings", "method": {"name": "r²SCAN", "program": "dft", "known_error": "In our tests on 74 crystals, 83 quadrupole couplings of various elements lay typically 10% from the measured ones, and within 25% four times in five, though small ones can be far off."}, "notes": ["The gradients are for atoms at rest. Vzz is the tensor's principal value of largest size. A coupling is the size of eQVzz/h, for the isotope's tabulated quadrupole moment Q (Stone, IAEA, INDC(NDS)-0833, 2021).", "Spin–orbit coupling is left out, which can move the gradients at and beside Hf. In our tests it moved some heavy elements' by next to nothing, and Bi's in Bi₂Se₃ by over half."], "caution": "Some of these results are doubtful; see the notes after them.", "structure": {"cell": {"a": 3.246, "b": 5.212, "c": 5.378}, "sites": [["Hf", "2a", 0, 0.0274, 0], ["Nb", "2a", 0, 0.4727, 0.3687], ["C", "2a", 0, 0.7404, 0.686]], "relaxed_in": "r²SCAN", "starting_structure": "a calculated one from the Alexandria database"}, "values": {"sites": {"Hf": {"Vzz_1e21_V_per_m2": 30.5, "asymmetry": 0.68, "isotope": "177Hf", "quadrupole_coupling_size_MHz": 2484, "highest_NQR_line_MHz": 506}, "Nb": {"Vzz_1e21_V_per_m2": 13.2, "asymmetry": 0.9, "Vzz_axis": "at 88° to its shortest bond (to C)", "isotope": "93Nb", "quadrupole_coupling_size_MHz": 102, "highest_NQR_line_MHz": 15.9}, "C": {"Vzz_1e21_V_per_m2": 0.46, "asymmetry": 0.27}}}, "ground_state": {"method": "r²SCAN", "program": "dft", "energy_above_hull_meV_per_atom": 102, "magnetic_order": "none"}, "notes_on_the_results": {"notes": ["By Löwdin's projections, Nb's d orbitals hold 4.09 electrons, and dxy + dx²−y² − (dxz + dyz)/2 − dz² is +0.03, with z along the axis of Vzz. These counts move charge from anions to cations, so they compare only between sites with like neighbours, and to about 0.03 electron. A positive imbalance makes Vzz more positive, but uneven p orbitals, which aren't counted, often outweigh it.", "At Hf and C, a coarser mesh of k-points may change the gradient by up to a quarter, or by 0.04 × 10²¹ V/m² where it is small.", "Where the asymmetry is near 1, Vzz's sign and axis say little."]}, "run_times": {"this_property": ["r²SCAN single point with electric field gradients (6 atoms, 4,356 k-points): 27 s on 16 vCPUs (AMD EPYC).", "r²SCAN single point with electric field gradients (6 atoms, 2,016 k-points): 39 s on 4 vCPUs (AMD EPYC).", "r²SCAN single point (6 atoms, 924 k-points): 35 s on 4 vCPUs (AMD EPYC).", "Together these used 12 vCPU-minutes."]}}